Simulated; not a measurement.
{"formula": "Sr3AuIn3Ge2", "space_group": "P-62m", "property": "band gap", "method": {"name": "HSE06, without phonons or spin–orbit coupling", "program": "dft", "known_error": "In our tests HSE06 closed several narrow gaps, of up to 0.3 eV, and an optical one of 0.75 eV. A zero can also be false where the real crystal has a lower symmetry."}, "structure": {"cell": {"a": 7.626, "c": 4.665}, "sites": [["Sr", "3f", 0.4175, 0, 0], ["Au", "1a", 0, 0, 0], ["In", "3g", 0.7559, 0, 0.5], ["Ge", "2d", "1/3", "2/3", 0.5]], "relaxed_in": "r²SCAN", "starting_structure": "a calculated one from the Alexandria database"}, "values": {"band_gap_eV": 0.0, "band_gap_with_spin_orbit_eV": null}, "ground_state": {"method": "r²SCAN", "program": "dft", "energy_above_hull_meV_per_atom": 18, "band_gap_eV": 0.0, "band_gap_with_spin_orbit_eV": 0.0, "magnetic_order": "none"}, "notes_on_the_results": {"notes": ["HSE06 with spin–orbit coupling wasn't run, since so plain a metal would have no gap with it either."]}, "run_times": {"this_property": ["HSE06 single point with band energies (9 atoms, 96 k-points, bands at 4 k-points): 42 s on 16 vCPUs (AMD EPYC)."]}}